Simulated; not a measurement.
{"formula": "Ba3Ti3O6(BO3)2", "space_group": "P-62m", "property": "electronic permittivity and Born charges", "method": {"name": "HSE06 perturbation theory, with the ions held, on the structure from r²SCAN", "program": "dft", "known_error": "In our tests of HSE06 on 19 crystals without moments, the electronic permittivity was typically 2% from the measured one, and at worst 35% too low."}, "notes": ["The indices and the reflectance, at normal incidence, hold well below the gap and above the vibrations, and the polarisability is by Clausius and Mossotti's relation. A single permittivity is a mean over directions, and the single index and the reflectance follow from the mean electronic permittivity. The principal indices are listed lowest first, and the birefringence is their spread.", "Tensors have x along a and y in the plane of a and b, and a Born tensor is that of the atom at its site's listed position, with a row for each direction of the field. An element's sites are numbered in the structure's order.", "The remaining notes are on the crystal's structure and ground state.", "The gap in r²SCAN is typically 20 to 30% too narrow, by our tests."], "caution": "Some of these results are doubtful; see the notes after them.", "values": {"electronic_permittivity": 4.21, "refractive_index": 2.05, "principal_refractive_indices": [2.002, 2.002, 2.149], "birefringence": 0.147, "reflectance_below_the_gap": 0.119, "electronic_polarisability_Å3_per_formula_unit": 31.6, "electronic_permittivity_tensor": [[4.01, 0, 0], [0, 4.01, 0], [0, 0, 4.62]], "born_charges_e": [{"site": "Ba", "mean": 2.82, "tensor": [[3.38, 0, 0], [0, 2.27, 0], [0, 0, 2.81]]}, {"site": "Ti", "mean": 6.21, "tensor": [[5.56, 0, 0], [0, 5.3, 0], [0, 0, 7.77]]}, {"site": "B", "mean": 2.39, "tensor": [[3.44, 0.3, 0], [-0.3, 3.44, 0], [0, 0, 0.3]]}, {"site": "O1", "mean": -3.18, "tensor": [[-1.67, 0, 0], [0, -1.57, 0], [0, 0, -6.31]]}, {"site": "O2", "mean": -2.71, "tensor": [[-1.96, 0, 0], [0, -4.52, 0], [0, 0, -1.64]]}, {"site": "O3", "mean": -2.37, "tensor": [[-3.69, 0.33, 0], [0.56, -2.0, 0], [0, 0, -1.41]]}]}, "structure": {"cell": {"a": 8.8, "c": 3.814}, "sites": [["Ba", "3f", 0.4041, 0, 0], ["Ti", "3g", 0.7657, 0, 0.5], ["B", "2d", "1/3", "2/3", 0.5], ["O", "3f", 0.7363, 0, 0], ["O", "3g", 0.1855, 0, 0.5], ["O", "6k", 0.1858, 0.6813, 0.5]], "relaxed_in": "r²SCAN", "starting_structure": "a measured one from the Crystallography Open Database"}, "ground_state": {"method": "r²SCAN", "program": "dft", "energy_above_hull_meV_per_atom": 14, "magnetic_order": "none"}, "notes_on_the_results": {"notes": ["The structure's stability wasn't tested in HSE06. In r²SCAN a vibration at Γ is imaginary, at 157i cm⁻¹."]}, "run_times": {"this_property": ["HSE06 single point (20 atoms, 20 k-points): 14 s on 16 vCPUs (AMD EPYC).", "HSE06 DFPT permittivity and Born charges with their ground state (20 atoms, 20 k-points): 2.7 min on 16 vCPUs (AMD EPYC).", "Together these used 46 vCPU-minutes."]}}